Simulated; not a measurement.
{"formula": "CaGa2O4", "space_group": "Pna2_1", "property": "relaxed structure and ground state", "method": {"name": "r²SCAN+rVV10", "program": "dft", "in_general": "The crystal is relaxed with density functional theory in a plane-wave PAW code, using r²SCAN+rVV10, with spin. That is r²SCAN, a meta-GGA functional, with the nonlocal rVV10 term for dispersion forces. DFT starts from a learned potential's guess (PET-MAD or PET-OMat) where that lies near the starting structure, and from the starting structure too where the guess goes far. A few collinear magnetic orders are tried wherever a moment survives, and the relaxation keeps the starting symmetry unless such an order lowers it. All this is at 0 K, for perfectly ordered crystals, without zero-point energy, spin–orbit coupling or a Hubbard U."}, "structure": {"cell": {"a": 10.311, "b": 7.665, "c": 9.089}, "sites": [["Ca", "4a", 0.1152, -0.0009, 0], ["Ca", "4a", 0.178, 0.4903, 0.0495], ["Ga", "4a", 0.0931, 0.687, 0.6742], ["Ga", "4a", 0.1181, 0.283, 0.6757], ["Ga", "4a", 0.1276, 0.6915, 0.3471], ["Ga", "4a", 0.1524, 0.2379, 0.348], ["O", "4a", 0.032, 0.4759, 0.6098], ["O", "4a", 0.0443, 0.2424, 0.8573], ["O", "4a", 0.0477, 0.1694, 0.1964], ["O", "4a", 0.0937, 0.1307, 0.5187], ["O", "4a", 0.177, 0.6617, 0.849], ["O", "4a", 0.1969, 0.4701, 0.3195], ["O", "4a", 0.2062, 0.7438, 0.5247], ["O", "4a", 0.2023, 0.7971, 0.1817]], "relaxed_in": "r²SCAN+rVV10", "starting_structure": "a measured one from the Crystallography Open Database", "before_relaxation": {"space_group": "Pna2_1", "cell": {"a": 10.189, "b": 7.725, "c": 9.032}, "sites": [["Ca", "4a", 0.114, 0.0009, 0], ["Ca", "4a", 0.1777, 0.4919, 0.0477], ["Ga", "4a", 0.094, 0.6867, 0.671], ["Ga", "4a", 0.1174, 0.2848, 0.6718], ["Ga", "4a", 0.1286, 0.6914, 0.3439], ["Ga", "4a", 0.1521, 0.2415, 0.3446], ["O", "4a", 0.031, 0.482, 0.6108], ["O", "4a", 0.045, 0.238, 0.8538], ["O", "4a", 0.048, 0.169, 0.1938], ["O", "4a", 0.094, 0.131, 0.5188], ["O", "4a", 0.179, 0.668, 0.8458], ["O", "4a", 0.196, 0.473, 0.3218], ["O", "4a", 0.202, 0.76, 0.5228], ["O", "4a", 0.203, 0.791, 0.1788]]}}, "values": {"volume_Å3_per_atom": 12.83, "density_g_per_cm3": 4.5, "formation_energy_eV_per_atom": -2.503, "cohesive_energy_eV_per_atom": 5.31, "band_gap_eV": 3.74, "least_direct_gap_eV": 3.74, "magnetic_order": "none"}, "measured": ["Measured at an unlisted temperature: a = 10.189 Å, b = 7.725 Å and c = 9.032 Å (Zeitschrift für anorganische und allgemeine Chemie, 1973; COD 2002270). The relaxed volume is 1.1% larger. In the measured cell, the relaxed fractional coordinates put every atom within 0.14 Å of its measured place."], "notes_on_the_results": {"notes": ["Relaxed CaGa₂O₄: space group Pna2_1, 56 atoms in the primitive cell, 12.83 Å³ per atom, 4.50 g/cm³", "Neighbours: Ca1 has 7 O (6 at 2.32 to 2.64 and 1 at 3.00 Å) [1 more O at 3.48 Å]. Ca2 has 7 O at 2.25 to 2.93 Å [1 more O at 3.10 Å]. Ga1, Ga2, Ga3 and Ga4 have 4 O at 1.82 to 1.87 Å [GaO₄, with angles of 94 to 129°]. O1 and O3 have 2 Ga at 1.83 Å (112 to 116° apart) and 1 Ca at 2.25 to 2.32 Å. O2 and O5 have 2 Ga at 1.82 to 1.85 Å (108 to 114° apart) and 2 Ca (1 at 2.25 to 2.39 and 1 at 2.93 to 3.00 Å). O4 and O8 have 2 Ga at 1.86 to 1.87 Å (109 to 114° apart) and 2 Ca at 2.38 to 2.65 Å. O6 has 2 Ga at 1.86 Å (140° apart) and 2 Ca at 2.47 and 2.55 Å. O7 has 2 Ga at 1.84 and 1.85 Å (108° apart) and 2 Ca at 2.25 and 2.64 Å. The shortest Ga–Ga distance is 2.98 Å, Ca–Ga 3.16 Å and Ca–Ca 3.85 Å.", "Formation energy: −2.503 eV per atom, from fcc Ca (space group Fm-3m), α-Ga (space group Cmce) and O₂ molecules.", "Magnetism: no moments survive from a start with parallel spins.", "Band gap (r²SCAN+rVV10): 3.74 eV, direct, at Γ. The valence bands are as high at a point near k = (0, 0, 0.33), to within 0.01 eV. Here k is in the reciprocal axes of the conventional cell."]}, "run_times": {"this_calculation": ["The learned potential PET-MAD, first guess at the structure, which DFT may not use (56 atoms): 25 s on 4 vCPUs (AMD EPYC).", "r²SCAN+rVV10 single point, 2 runs (56 atoms): 31 s (3×3×3 k-mesh, spin-polarised) and 51 s (72 k-points) on 16 vCPUs (AMD EPYC).", "r²SCAN+rVV10 relaxation (56 atoms, 3×3×3 k-mesh, 5 steps): 44 s on 16 vCPUs (AMD EPYC).", "r²SCAN+rVV10 single point with band energies, 2 runs (56 atoms, 3×3×3 k-mesh): 38 s (bands at 11 k-points) and 63 s (bands at 48 k-points) on 16 vCPUs.", "Together these used 62 vCPU-minutes."]}}